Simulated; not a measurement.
{"formula": "Co2Ir", "space_group": "Cmcm", "property": "electric field gradients and quadrupole couplings", "method": {"name": "r²SCAN", "program": "dft", "known_error": "These runs use the DFT code's usual PAW data, as the ground state did."}, "notes": ["The gradients are for atoms at rest. Vzz is the tensor's principal value of largest size. A coupling is the size of eQVzz/h, for the isotope's tabulated quadrupole moment Q (Stone, IAEA, INDC(NDS)-0833, 2021). A site's number counts its element's sites in the structure's order.", "Spin–orbit coupling is left out, which can move the gradients at and beside Ir. In our tests it moved some heavy elements' by next to nothing, and Bi's in Bi₂Se₃ by over half.", "The gradients are those of the magnetic state, whose order, uneven filling of the orbitals or slight distortion can give a site a gradient or an asymmetry that the structure's symmetry forbids. Where it makes a site's atoms differ, the largest is given. An NQR line leaves out the hyperfine field of that order, which would split it.", "The remaining notes are on the crystal's structure and ground state.", "r²SCAN puts the magnetic metals Cr, Fe and Co too low in energy beside many of their compounds, so one that has been made can seem unstable, most of all where that element is among its competing phases.", "The magnetic orders were compared without spin–orbit coupling, which is strong on Ir, and can change which is lowest.", "r²SCAN can give a metal moments that are too large, or that the real one lacks, and can choose the wrong order."], "caution": "Some of these results are doubtful; see the notes after them.", "values": {"sites": {"Co1": {"Vzz_1e21_V_per_m2": -1.19, "asymmetry": 0.58, "isotope": "59Co", "quadrupole_coupling_size_MHz": 12.1, "highest_NQR_line_MHz": 2.49}, "Co2": {"Vzz_1e21_V_per_m2": 1.63, "asymmetry": 0.65, "isotope": "59Co", "quadrupole_coupling_size_MHz": 16.6, "highest_NQR_line_MHz": 3.4}, "Ir": {"Vzz_1e21_V_per_m2": -5.34, "asymmetry": 0.87, "Vzz_axis": "along a (towards a neighbouring Ir)", "isotope": "191Ir", "quadrupole_coupling_size_MHz": 105, "highest_NQR_line_MHz": 59.0}}}, "structure": {"cell": {"a": 2.642, "b": 13.292, "c": 4.16}, "sites": [["Co", "4c", 0, 0.0586, 0.25], ["Co", "4c", 0, 0.7224, 0.25], ["Ir", "4c", 0, 0.3897, 0.25]], "relaxed_in": "r²SCAN", "starting_structure": "a calculated one from the Alexandria database"}, "ground_state": {"method": "r²SCAN", "program": "dft", "energy_above_hull_meV_per_atom": 37, "magnetic_order": "ferromagnetic"}, "notes_on_the_results": {"notes": ["By Löwdin's projections in the DFT code, Ir's d orbitals hold 8.08 electrons, and dxy + dx²−y² − (dxz + dyz)/2 − dz² is +0.11, with z along the axis of Vzz. These counts move charge from anions to cations, so they compare only between sites with like neighbours, and to about 0.03 electron. A positive imbalance makes Vzz more positive, but uneven p orbitals, which aren't counted, often outweigh it.", "The gradient at Ir is less sure than the known error says.", "At Co1 and Co2, a coarser mesh of k-points may change the gradient by up to a quarter, or by 0.04 × 10²¹ V/m² where it is small.", "Where the asymmetry is near 1, Vzz's sign and axis say little.", "The remaining notes are on the crystal's structure and ground state.", "Another structure of this formula, one from Alexandria in space group Cm, lies 16 meV per atom below the crystal."]}, "run_times": {"this_property": ["r²SCAN single point with electric field gradients (6 atoms, 5,500 k-points, spin-polarised): 58 s on 16 vCPUs (Intel Xeon).", "r²SCAN single point with electric field gradients on a coarser k-mesh as a check (6 atoms, 2,560 k-points, spin-polarised): 3.4 min on 4 vCPUs (Intel Xeon).", "r²SCAN single point (6 atoms, 1,260 k-points, spin-polarised): 94 s on 4 vCPUs (AMD EPYC).", "Together these used 35 vCPU-minutes."]}}